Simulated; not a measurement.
{"formula": "KHgSb", "space_group": "P6_3/mmc", "property": "Seebeck coefficient against doping and temperature", "of": {"carriers": "electrons"}, "method": {"name": "Boltzmann equation at a constant relaxation time, on HSE06's bands with spin–orbit coupling, as our own script fitted them to its levels and r²SCAN's", "program": "The DFT code and BoltzTraP2 26.3.1", "known_error": "In our tests on 16 doped crystals with gaps under 1 eV in r²SCAN, it missed 66 measured coefficients by 20 μV/K in the median, and nine in ten by under 70. Our checks add no k-points between the lines that a note describes, so a value can occasionally be off by several times what they show, above all where many bands cross near an edge, as in a supercell."}, "notes": ["The undoped values hang on the gap, and the coefficient above all on the assumption that electrons and holes have the same relaxation time. At 300 K they hold only for a perfect crystal, since a real one's defects can outnumber so few carriers.", "Each mass is that of one parabolic band with as many electrons and the same conductivity or Seebeck coefficient. Those are of the electrons alone, and count the undoped crystal's own among them.", "While one sign of carrier conducts, the coefficient depends on how the relaxation time changes with energy, and not on its length. The second set of values has scattering in proportion to the density of states, which in doped crystals missed measurements by more, nearly always falling short, and sometimes had the wrong sign.", "The highest power factor is sought among the dopings of 10¹⁷ to 10²¹ per cm³ that give the coefficient the carriers' own sign, and leave the Fermi level within 0.5 eV of the gap.", "Doping only moves the Fermi level in the static crystal's bands, which is crude at 10²¹ per cm³. Phonon drag and polarons are left out, and whether the crystal can be so doped or so heated isn't calculated.", "The remaining notes are on the crystal's structure and ground state.", "The ground state's two gaps alone don't show whether spin–orbit coupling has inverted the bands."], "caution": "Some of these results are doubtful; see the notes after them.", "structure": {"cell": {"a": 4.823, "c": 9.941}, "sites": [["K", "2a", 0, 0, 0], ["Hg", "2c", "1/3", "2/3", 0.25], ["Sb", "2d", "1/3", "2/3", 0.75]], "relaxed_in": "r²SCAN+rVV10", "starting_structure": "a calculated one from the Materials Project"}, "values": {"net_doping_per_cm3": [1e+18, 1e+19, 1e+20, 1e+21], "seebeck_coefficient_microvolt_per_K": {"300 K": [-310, -135, -41, null], "600 K": [-201, -206, -76, null], "900 K": [-137, -179, -105, null]}, "seebeck_coefficient_with_scattering_by_density_of_states_microvolt_per_K": {"300 K": [-265, -96, -12, null], "600 K": [-257, -158, -36, null], "900 K": [-197, -171, -60, null]}, "seebeck_coefficient_by_axis_microvolt_per_K": {"a": {"300 K": [-311, -135, -41, null], "600 K": [-202, -206, -77, null], "900 K": [-138, -180, -106, null]}, "c": {"300 K": [-302, -129, null, null], "600 K": [-99, -175, null, null], "900 K": [-28, -96, null, null]}}, "conductivity_over_relaxation_time_1e18_per_ohm_m_s": {"300 K": [0.25, 2.5, 21, null], "600 K": [0.72, 2.4, 20, null], "900 K": [2.5, 3.5, 19, null]}, "conductivity_over_relaxation_time_by_axis_1e18_per_ohm_m_s": {"a": {"300 K": [0.37, 3.6, 31, null], "600 K": [1.1, 3.6, 30, null], "900 K": [3.8, 5.2, 29, null]}, "c": {"300 K": [0.011, 0.1, null, null], "600 K": [0.033, 0.095, null, null], "900 K": [0.1, 0.12, null, null]}}, "undoped_seebeck_coefficient_microvolt_per_K": {"300 K": -268, "600 K": -159, "900 K": -128}, "undoped_seebeck_coefficient_with_scattering_by_density_of_states_microvolt_per_K": {"300 K": -493, "600 K": -270, "900 K": -199}, "undoped_seebeck_coefficient_by_axis_microvolt_per_K": {"a": {"300 K": -272, "600 K": -161, "900 K": -130}, "c": {"300 K": -35, "600 K": -37, "900 K": -17}}, "undoped_conductivity_over_relaxation_time_1e18_per_ohm_m_s": {"300 K": 0.017, "600 K": 0.62, "900 K": 2.5}, "undoped_conductivity_over_relaxation_time_by_axis_1e18_per_ohm_m_s": {"a": {"300 K": 0.024, "600 K": 0.91, "900 K": 3.6}, "c": {"300 K": 0.00094, "600 K": 0.03, "900 K": 0.099}}, "undoped_carriers_of_each_sign_per_cm3": {"300 K": 5.1e+16, "600 K": 2e+18, "900 K": 8.8e+18}, "fermi_level_above_the_conduction_band_bottom_eV": {"300 K": [-0.02, 0.06, 0.28, null], "600 K": [-0.06, 0.03, 0.27, null], "900 K": [-0.03, 0.01, 0.25, null]}, "conductivity_mass_in_electron_masses": {"300 K": [0.11, 0.11, 0.14, null], "600 K": [0.12, 0.12, 0.14, null], "900 K": [0.13, 0.13, 0.15, null]}, "seebeck_mass_in_electron_masses": {"300 K": [0.24, 0.24, 0.3, null], "600 K": [0.25, 0.25, 0.28, null], "900 K": [0.26, 0.26, 0.28, null]}, "highest_power_factor_over_relaxation_time_1e10_W_per_m_K2_s": {"300 K": 4.5, "600 K": 13, "900 K": 22}, "doping_at_that_power_factor_per_cm3": {"300 K": 1e+19, "600 K": 4e+19, "900 K": 7e+19}, "seebeck_coefficient_at_that_power_factor_microvolt_per_K": {"300 K": -128, "600 K": -121, "900 K": -129}, "gap_of_these_bands_eV": 0.29}, "ground_state": {"method": "r²SCAN+rVV10", "program": "dft", "energy_above_hull_meV_per_atom": 0, "magnetic_order": "none"}, "notes_on_the_results": {"notes": ["The bands are r²SCAN's, corrected by a fit to HSE06's own levels at 50 k-points. Near the edges the fit misses a point that is left out of it by about 8 meV, on average.", "The bands have a gap of 0.29 eV, against a gap of 0.17 eV in r²SCAN with spin–orbit coupling.", "Within 0.3 eV of their bottom, the conduction bands have minima at Γ (one valley).", "The sums count the calculated bands' states within 1.2 eV of the band edges, with BoltzTraP2's limit on the Fermi function's argument (fd._FD_XMAX) set to 60. For the second set, our script finds the mean squared velocity at each energy in bins of 0.005 meV, on up to eight randomly shifted k-meshes.", "BoltzTraP2 interpolated the bands from 187 k-points that symmetry leaves distinct, and misses further points near the edges by about 2 meV. The crystal's lattice planes lie up to 9.9 Å apart, so each k-point near a band edge was put on a line of 16 across the zone, at right angles to those planes. As a check, the sums were repeated with lines of half as many, and with a Fourier series that is smoother from one line to the next, and on a coarser mesh of the interpolated bands, each time with other random shifts. That changes the given tables of Seebeck coefficients and conductivities by 4% or less, with a coefficient's size taken as at least 86 μV/K and at most 500. The values along an axis are null wherever it conducts under 2% as well as the best, since the fit's errors of a few meV can exceed the bands' own dispersion along it.", "If the real crystal has a gap, even HSE06 may leave it too narrow or closed, since the structure was relaxed without one, which can move the bonds that set it.", "The undoped crystal's own electrons and holes change the coefficient by 10 μV/K or more up to 10¹⁸ per cm³ at 600 K and up to 10¹⁹ at 900 K, and the second set's often at heavier doping and lower temperature too. Those values hang on the gap, and on giving electrons and holes the same relaxation time.", "A Seebeck coefficient is also null where the Fermi level would lie over 0.5 eV beyond the gap, which wasn't calculated.", "The values without an axis are for grains of all orientations side by side. It can conduct under 5% as well along c as it does at best, so the coefficient there is of little use, and a few carriers of the other sign can set it.", "The remaining notes are on the crystal's structure and ground state.", "The ground state's bands, in r²SCAN+rVV10, touch or overlap only slightly, and that functional can close a real gap."]}, "run_times": {"this_property": ["r²SCAN single point, 3 runs (6 atoms): from 7 s (75 k-points) to 14 s (500 k-points) on 4 vCPUs (Intel Xeon), summing to 33 s.", "r²SCAN single point with band energies, 3 runs (6 atoms, 256 k-points): from 16 s (bands at 20 k-points) to 28 s (bands at 115 k-points) on 4 vCPUs (Intel Xeon), summing to 62 s.", "r²SCAN single point with band energies (6 atoms, 256 k-points, bands at 309 k-points): 20 s on 16 vCPUs (Intel Xeon).", "r²SCAN+SOC single point with band energies, 7 runs (6 atoms, 405 k-points): from 10 s (bands at 8 k-points) to 35 s (bands at 44 k-points) on 16 vCPUs (Intel Xeon), summing to 2.0 min.", "Gaussian-process model of a hybrid's correction to the bands, 4 runs: 1 s each on 4 vCPUs (AMD EPYC), summing to 4 s.", "HSE06+SOC single point with band energies, 3 runs (6 atoms, 32 k-points, light settings): from 1.9 min (bands at 12 k-points) to 2.5 min (bands at 18 k-points) on 16 vCPUs (Intel Xeon), summing to 7.0 min.", "r²SCAN+SOC single point with band energies (6 atoms, 405 k-points, bands at 71 k-points): 66 s on 16 vCPUs (Intel Xeon).", "BoltzTraP2, band interpolation and Boltzmann transport, 4 runs (6 atoms, 7 bands): from 19 s to 52 s (both of those: 187 irreducible k-points) on 4 vCPUs (AMD EPYC), summing to 2.0 min.", "BoltzTraP2, band interpolation and search for valleys (6 atoms, 7 bands, 122 irreducible k-points): 16 s on 4 vCPUs (AMD EPYC).", "Together these used 3.0 vCPU-hours."]}}